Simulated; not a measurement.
{"formula": "Ac3ZnFe2O9", "space_group": "P-3m1", "property": "plasma frequency and Fermi velocity", "method": {"name": "r²SCAN+U (U = 2.5 eV on Fe)", "program": "The DFT code and BoltzTraP2 26.3.1", "known_error": "In our tests on 28 metals, its plasma frequencies missed the measured ones by 13% in the median and were mostly too high, most of all in the magnets Fe and FeSn, at 1.7 and 2.6 times the measured."}, "notes": ["BoltzTraP2 interpolated the bands from 394 irreducible k-points. The sums over the Fermi surface are at 300 K, without spin–orbit coupling. The plasma frequency is Drude's, unscreened. All electrons are taken to have one mean free path λ, which isn't calculated. Correlations that make electrons heavier are left out.", "These figures depend on the U, and this method can leave a real Mott insulator metallic.", "These are the figures of the magnetic order that is given, and can change much with that order.", "The remaining notes are on the crystal's structure and ground state.", "r²SCAN+U can choose the wrong magnetic order, or give one to a crystal that really has none."], "caution": "The crystal's structure or ground state is in some doubt; see the notes after the results.", "structure": {"cell": {"a": 5.613, "c": 6.88}, "sites": [["Zn", "1a", 0, 0, 0], ["Fe", "2d", "1/3", "2/3", 0.3315], ["Ac", "1b", 0, 0, 0.5], ["Ac", "2d", "1/3", "2/3", 0.8377], ["O", "3f", 0.5, 0, 0.5], ["O", "6i", 0.1698, 0.8302, 0.1714]], "relaxed_in": "r²SCAN+U (U = 2.5 eV on Fe)", "starting_structure": "a calculated one from the Alexandria database"}, "values": {"plasma_frequency_eV": 2.04, "rms_fermi_velocity_1e5_m_per_s": 4.16, "resistivity_times_mean_free_path_1e-16_ohm_m2": 52.5, "lowest_plasma_frequency_eV": 2.03, "highest_plasma_frequency_eV": 2.06, "resistivity_times_mean_free_path_along_best_axis_1e-16_ohm_m2": 49.4, "resistivity_times_mean_free_path_along_worst_axis_1e-16_ohm_m2": 54.3, "spin_polarisation_of_current_percent": 100}, "ground_state": {"method": "r²SCAN+U", "program": "dft", "energy_above_hull_meV_per_atom": 12, "magnetic_order": "ferromagnetic"}, "notes_on_the_results": {"notes": ["The plasma frequency is 2.03 eV in the ab plane and 2.06 along c, with a root mean square of 2.04.", "The resistivity times λ is 54.3 × 10⁻¹⁶ Ω m² in the ab plane and 49.4 along c, with a harmonic mean of 52.5.", "The mean plasma frequency is 2.04 eV for the majority spin and 0.00 eV for the minority spin, which add in squares. In these sums the two spins have 0.11 and 0.00 states per eV and atom. With one relaxation time, the current's spin polarisation is 100%, in favour of the majority spin.", "The remaining notes are on the crystal's structure and ground state.", "The Fe ions lie on a symmetry axis and, by a rough count from the net moment, may have their d level partly filled, and no run started from a Jahn–Teller distortion that alternates from ion to ion. So r²SCAN+U could have missed a gap that needs such a distortion, or an order of the orbitals or charges.", "The ground state's Fermi level lies about 0.7 eV below a gap of about 0.7 eV, with 1 hole between them for every 15 atoms.", "The crystal comes out as a metal with its U, which suits insulators: a U favours moments, and an order of charges or orbitals that would open a gap can be missed."]}, "run_times": {"this_property": ["r²SCAN+U single point with band energies, 5 runs (15 atoms, 525 k-points, spin-polarised): from 55 s (bands at 394 k-points) to 1.9 min (bands at 320 k-points) on 16 vCPUs, summing to 7.3 min.", "BoltzTraP2, band interpolation and Boltzmann transport, 3 runs (15 atoms, 4 bands): from 3 s (60 irreducible k-points) to 4 s (394 irreducible k-points) on 4 vCPUs (Intel Xeon), summing to 11 s.", "Together these used 2.0 vCPU-hours."]}}